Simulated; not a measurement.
{"formula": "CeCrSbO6", "space_group": "P-31c", "property": "altermagnetism and spin splitting", "method": {"name": "r²SCAN+U (U = 1 eV on Ce and 1 eV on Cr)", "program": "dft", "known_error": "Its classing of a given order agreed with a second analysis for all 137 antiferromagnets in our tests, so it is as sure as the calculated order and structure."}, "notes": ["The values leave out spin–orbit coupling.", "The remaining notes are on the crystal's structure and ground state.", "In our tests on oxides, the gap in r²SCAN with a U missed measured ones by 0.5 eV on average, and was about as often too wide as too narrow.", "r²SCAN+U can choose the wrong magnetic order, or give one to a crystal that really has none."], "structure": {"cell": {"a": 5.162, "c": 9.775}, "sites": [["Ce", "2b", 0, 0, 0], ["Cr", "2c", "1/3", "2/3", 0.25], ["Sb", "2d", "2/3", "1/3", 0.25], ["O", "12i", 0, 0.3572, 0.639]], "relaxed_in": "r²SCAN+U (U = 1 eV on Ce and 1 eV on Cr)", "starting_structure": "a calculated one from the Alexandria database"}, "values": {"is_altermagnet": false, "largest_spin_moment_within_a_sphere_μB": 2.4}, "ground_state": {"method": "r²SCAN+U", "program": "dft", "energy_above_hull_meV_per_atom": 40, "magnetic_order": "antiferromagnetic"}, "notes_on_the_results": {"notes": ["In the calculated order, spins are opposed in 2/3 of the Cr–Cr pairs at 5.16 Å and in 2/3 at 5.72 Å. The real crystal's pattern can be another.", "It isn't an altermagnet, since a translation takes one spin's atoms to the other's, which makes the two spins' bands the same at every k-point. None of the orders that were searched is one."]}}